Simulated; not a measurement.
{"formula": "MgZr3N", "space_group": "Pmmm", "property": "Bader charges", "method": {"name": "r²SCAN, with Bader's analysis of the density", "program": "our DFT code", "known_error": "In our tests on over 100 crystals, our DFT code's and VASP's mean charges of an element differed by 0.01 e in the median, and by about 0.3 e at most, in perchlorates, where our DFT code's match a calculation with all the electrons."}, "notes": ["Sites are numbered by element in the order of the structure's list, and are given only where an element's atoms differ by 0.05 e or more.", "A Bader charge is not an oxidation state: in a salt it's usually smaller, and in an alloy it also counts how the atoms share the space.", "Our own script averages the atoms' charges, and gives any maximum of the density on a bond between two like atoms of a non-metal or metalloid to those atoms.", "Electrons between the atoms, as in an electride, count as an atom's unless the density has a maximum there."], "caution": "The crystal's structure or ground state is in some doubt; see the notes after the results.", "values": {"mean_charges_e": {"Mg": 1.14, "Zr": 0.39, "N": -2.29}, "charges_of_unlike_sites_e": {"Zr1": 0.12, "Zr2": 0.52}, "mean_basin_volumes_Å3": {"Mg": 9.9, "Zr": 23.9, "N": 14.1}}, "structure": {"cell": {"a": 3.329, "b": 4.424, "c": 6.493}, "sites": [["Mg", "1a", 0, 0, 0], ["Zr", "1c", 0, 0, 0.5], ["Zr", "2t", 0.5, 0.5, 0.2665], ["N", "1g", 0, 0.5, 0.5]], "relaxed_in": "r²SCAN", "starting_structure": "a calculated one from the Alexandria database"}, "ground_state": {"method": "r²SCAN", "program": "our DFT code", "energy_above_hull_meV_per_atom": 50, "magnetic_order": "none"}, "notes_on_the_results": {"notes": ["The remaining notes are on the crystal's structure and ground state.", "Another structure of this formula, one built by analogy with a form of Zr₃ZnN, in space group Cmcm, lies 16 meV per atom below the crystal."]}, "run_times": {"this_property": ["Our DFT code, r²SCAN single point with Bader charges (5 atoms, 880 k-points): 42 s on 4 vCPUs (AMD EPYC)."]}}